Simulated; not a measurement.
{"formula": "RhS2O6F2", "space_group": "P-1", "property": "refractive index and optical absorption", "method": {"name": "r²SCAN+rVV10 by independent particles, moved to HSE06's gap, without excitons, local fields, phonons or spin–orbit coupling", "program": "dft", "known_error": "We have no test on magnets, and in our tests on 54 other crystals with direct gaps over 1.2 eV, it missed the refractive index measured below the gap by 3% on average."}, "notes": ["The onsets share the error of HSE06's gap. In our one test on a magnet of a 4d or 5d metal HSE06's gap was about 2 eV wider than the measured one, and in 44 magnetic insulators of 3d metals it missed by 0.7 eV on average.", "The remaining notes are on the crystal's structure and ground state.", "Without a U, the gap in r²SCAN+rVV10 of a compound with moments on an open d shell can be several times too narrow.", "r²SCAN+rVV10 can choose the wrong magnetic order, or give one to a crystal that really has none."], "caution": "Some of these results are doubtful; see the notes after them.", "values": {"refractive_index_at_long_wavelengths": 1.65, "electronic_permittivity": 2.73, "refractive_index_at_589_nm": 1.67, "refractive_index_at_589_nm_by_polarisation": {"at 17° from c": 1.6, "at 47° from b": 1.69, "at 15° from a": 1.73}, "birefringence_at_long_wavelengths": 0.121, "birefringence_at_589_nm": 0.136, "abbe_number": 41, "onset_of_direct_absorption_at_1_per_μm_eV": 3.78, "onset_above_band_gap_eV": 0.41, "onset_of_direct_absorption_at_10_per_μm_eV": 6.05, "direct_absorption_at_589_nm_per_μm": 0, "efficiency_of_an_ideal_solar_cell_0.5_μm_thick_by_direct_absorption_percent": 0.7}, "structure": {"cell": {"a": 4.813, "b": 4.977, "c": 6.914, "alpha": 92.56, "beta": 90.91, "gamma": 118.11}, "sites": [["Rh", "1a", 0, 0, 0], ["S", "2i", 0.3414, 0.6764, 0.7635], ["O", "2i", 0.0557, 0.6893, 0.8179], ["O", "2i", 0.34, 0.3943, 0.7989], ["O", "2i", 0.3688, 0.0438, 0.1801], ["F", "2i", 0.3284, 0.6851, 0.5387]], "relaxed_in": "r²SCAN+rVV10", "starting_structure": "a calculated one from the Alexandria database"}, "ground_state": {"method": "r²SCAN+rVV10", "program": "dft", "energy_above_hull_meV_per_atom": 46, "magnetic_order": "antiferromagnetic", "kind_of_order_is_decided_in_this_method": false}, "notes_on_the_results": {"notes": ["Every transition is moved up by 1.80 eV, which makes the least direct gap 3.45 eV, as in HSE06. The band gap in HSE06 is 3.38 eV, and without phonons nothing is absorbed between the two.", "The transition across r²SCAN+rVV10's least direct gap is forbidden or nearly so: its Kane energy 2|p|²/m is under 0.01 eV. No transition at that point up to 3.0 eV higher has a mean Kane energy of 1 eV.", "Direct absorption that is under 1 per μm, but can still matter in a thick piece, begins at the least direct gap of 3.45 eV.", "Some polarisation reaches 1 per μm at 3.47 eV, and at 4.14 eV all of them do, a spread of 0.67 eV. The first polarisation lies at 40° from a and the last at 10° from c, 84° apart. In between, the strongest absorption falls back to 0.33 per μm, at 3.65 eV.", "Up to 10 eV, the mean ε₂, smoothed by 0.1 eV, has 6 peaks, of which the lowest in energy and the most prominent are 0.44 at 3.9 eV, 0.33 at 4.7 eV, 1.4 at 6.8 eV and 2.5 at 8.8 eV.", "The shift exceeds the gap that it corrects, so the strength of the absorption near the edge is uncertain. Where that absorption is strong, the index is uncertain too, even at long wavelengths. In a magnet one shift for all transitions is crude, and those within an ion's own shell, which colour many such crystals, are missing. Local fields would lower the index and the absorption most for light polarised perpendicular to its layers. In our tests on four layered semiconductors, that index less the one within the layers was 0.2 to 0.6 too high, so a large birefringence may be half the real one, and a small one many times too small or of the wrong sign.", "The remaining notes are on the crystal's structure and ground state.", "The crystal's relaxation began in space group P-3 with 11 atoms in the primitive cell, and didn't keep that symmetry.", "The magnetic order is undecided, since the lowest states are too close to rank with confidence.", "The ground state leaves out spin–orbit coupling, which is strong on Rh, and can change or remove the moments, and with them the order and any gap."]}, "run_times": {"this_property": ["HSE06 single point with band energies (22 atoms, 24 k-points, bands at 5 k-points, spin-polarised): 48 s on 16 vCPUs (AMD EPYC).", "r²SCAN+rVV10 single point with independent-particle optics (22 atoms, 144 k-points, 36-point k-mesh for the optics, 153 bands, k·p interpolation between the k-points, spin-polarised): 49 s on 16 vCPUs (AMD EPYC).", "r²SCAN+rVV10 single point with independent-particle optics (22 atoms, 144 k-points, 1 k-point for the optics, 42 empty bands, spin-polarised): 73 s on 16 vCPUs (AMD EPYC).", "Together these used 45 vCPU-minutes."]}}